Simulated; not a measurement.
{"formula": "NaYbF4", "space_group": "P1", "property": "effective masses", "method": {"name": "r²SCAN without spin–orbit coupling or phonons, as the bare bands' conductivity masses, averaged over each edge's carriers at 300 K", "program": "The DFT code and BoltzTraP2 26.3.1"}, "notes": ["A carrier's mass is the harmonic mean over directions.", "The distance to the next band is the least at one k-point, among the states within 0.1 eV of the edge.", "A density-of-states mass is that of one band with both spins which would hold as many carriers.", "Spin–orbit coupling on its heavy atoms can change the masses markedly.", "The moments are held in their order, which a real crystal may have lost at 300 K. Another order, even of nearly the same energy, can halve or double a heavy mass.", "Values are capped at 50 mₑ. A heavier mass is only rough, and the interpolation's noise can make it far too light.", "Coordinates of k are in the reciprocal axes of the conventional cell.", "The remaining notes are on the crystal's structure and ground state.", "r²SCAN binds trivalent Yb too weakly, by about 0.6 eV for each Yb atom beyond its usual error, and divalent YbCl₂ by 0.4, in our tests against measurement. It also puts Yb's filled 4f levels too high, which narrows the gap of a compound of divalent Yb or closes it.", "Beside the open 4f shell of trivalent Ce, Eu or Yb, the gap in r²SCAN usually opens at the 4f levels, and was 4 to 8 times too narrow in our tests on five oxides.", "With spin–orbit coupling a gap in r²SCAN is usually too narrow, so it needn't be nearer the real one than the gap without.", "r²SCAN can choose the wrong magnetic order, or give one to a crystal that really has none."], "caution": "Some of these results are doubtful; see the notes after them.", "structure": {"cell": {"a": 5.919, "b": 6.844, "c": 6.847, "alpha": 60.95, "beta": 64.5, "gamma": 64.4}, "sites": [["Na", "1a", 0, 0, 0], ["Na", "1a", -0.0007, 0.4806, 0.4894], ["Na", "1a", 0.6649, 0.4217, 0.2315], ["Yb", "1a", 0.3353, 0.4949, 0.823], ["Yb", "1a", 0.3342, 0.9975, 0.319], ["Yb", "1a", 0.6704, 0.9159, 0.73], ["F", "1a", 0.0897, 0.7339, 0.5525], ["F", "1a", 0.0935, 0.2404, 0.0667], ["F", "1a", 0.3153, 0.8839, 0.7035], ["F", "1a", 0.3137, 0.3772, 0.2008], ["F", "1a", 0.3793, 0.2749, 0.6399], ["F", "1a", 0.3883, 0.819, 0.0927], ["F", "1a", 0.5845, 0.6254, 0.4541], ["F", "1a", 0.6091, 0.1297, 0.9457], ["F", "1a", 0.6931, 0.5424, 0.8245], ["F", "1a", 0.695, 0.0041, 0.3592], ["F", "1a", 0.931, 0.1558, 0.5186], ["F", "1a", 0.9299, 0.7024, 0.9733]], "relaxed_in": "r²SCAN", "starting_structure": "a guess, made by putting other elements into another crystal's structure, and relaxing or resizing it with learned potentials"}, "values": {"electron_mass_mₑ": "over 50", "electron_masses_by_direction_mₑ": {"along [01−1]": "over 50", "at 16° from a": "over 50", "at 16° from [1−1−1]": "over 50"}, "electron_density_of_states_mass_mₑ": 35, "effective_density_of_conduction_states_at_300_K_per_cm3": 5.3e+21, "conduction_bottom_at": "zone-boundary point k = (0.5, 0, 0)", "distance_to_the_next_conduction_band_of_its_spin_eV": 0.01, "distance_to_the_conduction_bottom_of_the_other_spin_eV": "over 5", "hole_mass_mₑ": "over 50", "hole_masses_by_direction_mₑ": {"at 11° from [01−1]": "over 50", "at 10° from [1−1−1]": "over 50", "at 2° from a": "over 50"}, "hole_density_of_states_mass_mₑ": 33, "effective_density_of_valence_states_at_300_K_per_cm3": 4.8e+21, "valence_top_at": "zone-boundary point k = (0.5, 0, 0)", "distance_to_the_next_valence_band_of_its_spin_eV": 0.01, "distance_to_the_valence_top_of_the_other_spin_eV": 0.98}, "ground_state": {"method": "r²SCAN", "program": "dft", "energy_above_hull_meV_per_atom": 5, "magnetic_order": "ferromagnetic", "kind_of_order_is_decided_in_this_method": false}, "notes_on_the_results": {"notes": ["Electrons, whose edge lies at the zone-boundary point k = (0.5, 0, 0): 210 mₑ along [01−1], 2400 at 16° from a and 2500 at 16° from [1−1−1], with a harmonic mean of 530. Their density-of-states mass, that of one band with both spins which would hold as many carriers as all their valleys do, is 35.4 mₑ. At the edge's own wavevector, the next band of its spin lies 0.04 eV higher. Among the states within 0.1 eV of the edge, that vertical distance falls to about 0.01 eV. The other spin's edge lies about 5.86 eV higher.", "Holes, whose edge lies at the zone-boundary point k = (0.5, 0, 0): 160 mₑ at 11° from [01−1], 360 at 10° from [1−1−1] and 490 at 2° from a, with a harmonic mean of 270. Their density-of-states mass, that of one band with both spins which would hold as many carriers as all their valleys do, is 33.2 mₑ. At the edge's own wavevector, the next band of its spin lies 0.05 eV lower. Among the states within 0.1 eV of the edge, that vertical distance falls to about 0.01 eV. The other spin's edge lies about 0.98 eV lower.", "The remaining notes are on the crystal's structure and ground state.", "The crystal lies 5 meV per atom above another structure of this formula, one from the Materials Project in space group I4_1/amd.", "The magnetic order is undecided, since the lowest states are too close to rank with confidence."], "on_the_method": {"known_error": "We have no test on magnets or on bands as narrow as its electrons' and holes', whose masses depend strongly on the functional, and whose real carriers often hop as small polarons."}}, "run_times": {"this_property": ["r²SCAN single point with band energies, 5 runs (18 atoms, 192 k-points, spin-polarised): from 1.8 min (bands at 128 k-points) to 3.0 min (bands at 320 k-points) on 16 vCPUs (Intel Xeon), summing to 12 min.", "BoltzTraP2, band interpolation and Boltzmann transport (18 atoms, 12 bands, 128 irreducible k-points): 9 s on 4 vCPUs (AMD EPYC).", "Together these used 3.1 vCPU-hours."]}}